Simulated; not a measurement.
{"formula": "Mg2TaN3", "space_group": "C2/m", "property": "self-trapping of a carrier as a small polaron", "of": {"carrier": "hole"}, "method": {"name": "r²SCAN supercell at one k-point, searched from several distortions in PBEsol, with the carrier's self-interaction avoided by taking its energy from an orbital of the distorted, neutral cell and its forces from a run with a twentieth of it", "program": "VASP 6.6.1, with our DFT code for the permittivities", "known_error": "In 34 cases in oxides and halides, of which only three were free holes, it agreed with measurement on whether a carrier traps itself."}, "notes": ["A starting distortion around a single atom was calculated for N, and for no other element.", "Only a few of the crystal's bonds and sites were distorted, so a trap elsewhere isn't ruled out.", "The values leave out spin–orbit coupling.", "The remaining notes are on the crystal's structure and ground state.", "The gap in r²SCAN is typically 20 to 30% too narrow, by our tests."], "structure": {"cell": {"a": 5.35, "b": 9.251, "c": 5.351, "beta": 109.64}, "sites": [["Mg", "2a", 0, 0, 0], ["Mg", "2d", 0, 0.5, 0.5], ["Mg", "4g", 0, 0.3372, 0], ["Ta", "4h", 0, 0.168, 0.5], ["N", "4i", 0.2308, 0, 0.7377], ["N", "8j", 0.2479, 0.1743, 0.2672]], "relaxed_in": "r²SCAN", "starting_structure": "a guess, made by putting other elements into another crystal's structure, and relaxing or resizing it with learned potentials"}, "values": {"trapping_energy_eV": 0.0}, "ground_state": {"method": "r²SCAN", "program": "our DFT code", "energy_above_hull_meV_per_atom": 0, "magnetic_order": "none"}, "notes_on_the_results": {"notes": ["The supercell has 96 atoms, and its images lie 10.7 Å apart. In that cell, at one mean-value k-point, away from Γ, VASP relaxed two starting distortions with PBEsol, in which none bound the hole, and then the likeliest of them with r²SCAN. In r²SCAN, at that k-point, the undistorted cell's highest filled orbital is 94% on N, counting only what lies within spheres about the atoms.", "No self-trapped hole was found. From the likeliest starting structure it spread too far to count as localised in both functionals, even when the forces that it exerts on the atoms were artificially increased. So the trapping energy is given as 0. A large polaron, wider than the cell, isn't ruled out."]}, "run_times": {"this_property": ["Our DFT code, r²SCAN single point (12 atoms, 84 k-points): 6 s on 4 vCPUs (AMD EPYC).", "Our DFT code, r²SCAN DFPT Γ-point phonons, permittivity and Born charges with their ground state (12 atoms, 5×5×5 k-mesh, further k-points of its own for the field's response): 26 s on 16 vCPUs (AMD EPYC).", "pydefect, finite-size charge corrections, 3 runs: 3 to 4 s each on 4 vCPUs (AMD EPYC), summing to 10 s."]}}